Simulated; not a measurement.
{"formula": "C32H30S2", "space_group": "P-1", "property": "spin–orbit splittings at the band edges", "method": {"name": "r²SCAN with spin–orbit coupling", "program": "dft", "known_error": "In our tests on 11 semiconductors with no atom heavier than tellurium, r²SCAN's split-off energies were typically 5% under the measured ones (in Carrier and Wei, arXiv:cond-mat/0403409), while its gaps are usually too narrow, and its spin splittings have had only one test against measurement (Sakano et al., arXiv:1205.3005)."}, "notes": ["The bands, and so the gap, were made self-consistent with spin–orbit coupling, with no atom moved.", "The crystal has an inversion, which with time reversal keeps every level twofold, so no band's spins are split.", "Coordinates of k are in the reciprocal axes of the conventional cell.", "The remaining notes are on the crystal's structure and ground state.", "In a crystal of molecules, the gap in r²SCAN+rVV10 was typically 35 to 45% narrower than by G₀W₀ in our tests."], "structure": {"cell": {"a": 7.268, "b": 7.485, "c": 11.974, "alpha": 78.04, "beta": 77.63, "gamma": 79.99}, "sites": [["C", "2i", 0.0082, 0.2302, 0.326], ["C", "2i", 0.0911, 0.4815, 0.847], ["C", "2i", 0.101, 0.4671, 0.1614], ["C", "2i", 0.125, 0.885, 0.1581], ["C", "2i", 0.148, 0.3236, 0.2508], ["C", "2i", 0.1812, 0.7218, 0.6864], ["C", "2i", 0.2305, 0.576, 0.7724], ["C", "2i", 0.2508, 0.5588, 0.0779], ["C", "2i", 0.2618, 0.7333, 0.3356], ["C", "2i", 0.2796, 0.8492, 0.2277], ["C", "2i", 0.2826, 0.2398, 0.5649], ["C", "2i", 0.4023, 0.7065, 0.4022], ["C", "2i", 0.4174, 0.0912, 0.7452], ["C", "2i", 0.4219, 0.4629, 0.0394], ["C", "2i", 0.4356, 0.2056, 0.6363], ["C", "2i", 0.4436, 0.9339, 0.1875], ["H", "2i", -0.0011, 0.8257, 0.2078], ["H", "2i", 0.048, 0.1187, 0.394], ["H", "2i", 0.0837, 0.0325, 0.1299], ["H", "2i", 0.1296, 0.369, 0.9147], ["H", "2i", 0.1365, 0.6642, 0.3682], ["H", "2i", 0.1944, 0.1287, 0.5884], ["H", "2i", 0.1885, 0.3679, 0.5787], ["H", "2i", 0.2898, 0.7966, 0.6286], ["H", "2i", 0.2952, 0.2859, 0.261], ["H", "2i", 0.2937, 0.0197, 0.7779], ["H", "2i", 0.3417, 0.2547, 0.4721], ["H", "2i", 0.3779, 0.5351, 0.7818], ["H", "2i", 0.3847, 0.6164, 0.4861], ["H", "2i", 0.4394, 0.3148, 0.0693], ["H", "2i", 0.4625, 0.0217, 0.1026], ["S", "2i", 0.1972, 0.7948, 0.0221]], "relaxed_in": "r²SCAN+rVV10", "starting_structure": "a measured one from the Crystallography Open Database"}, "values": {"r²SCAN_gap_without_the_coupling_eV": 2.17, "r²SCAN_gap_with_the_coupling_eV": 2.17, "valence_top_at": "zone-boundary point k = (0.5, 0, 0)", "conduction_bottom_at": "zone-boundary point k = (0, 0.5, 0)", "valence_spin_splitting_meV": 0, "valence_spin_splitting_coefficient_α_eV_Å": 0, "conduction_spin_splitting_meV": 0, "conduction_spin_splitting_coefficient_α_eV_Å": 0}, "ground_state": {"method": "r²SCAN+rVV10", "program": "dft", "energy_above_hull_meV_per_atom": 144, "magnetic_order": "none"}, "notes_on_the_results": {"notes": ["Without the coupling, neither edge is a threefold level that lies clear of the other bands, so no split-off energy is given.", "The remaining notes are on the crystal's structure and ground state.", "Its volume ends 5% smaller than in the measured structure from which it began. The calculation leaves out thermal and zero-point expansion."]}, "run_times": {"this_property": ["r²SCAN single point, 2 runs (64 atoms): 6 s (18 k-points) and 15 s (75 k-points) on 16 vCPUs (AMD EPYC).", "r²SCAN single point with band energies, 2 runs (64 atoms, 18 k-points): 10 s (bands at 45 k-points) and 18 s (bands at 74 k-points) on 16 vCPUs (AMD EPYC).", "r²SCAN+SOC single point with band energies (64 atoms, 18 k-points, with a search for the band edges over many further k-points): 56 s on 16 vCPUs (Intel Xeon).", "Together these used 28 vCPU-minutes."]}}